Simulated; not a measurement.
{"formula": "ZrS2I2", "space_group": "C2/m", "property": "core-level shift in X-ray photoemission", "of": {"line": "Zr 3d", "reference": "zirconium, in space group 194"}, "method": {"name": "r²SCAN without spin–orbit coupling, with a core electron taken out of one atom in a supercell of 50 atoms, and the valence electrons relaxed (ΔSCF). Our own script subtracts the reference crystal's result", "program": "VASP 6.6.1, with our DFT code and pydefect 0.10.1 for a charged supercell's images", "known_error": "Our only tests on halides were five lines of Cl, Br and I, whose shifts lay from 0.3 eV below rough measured ones to 1.7 above them, and in oxides with a gap most shifts were about 1 eV too high."}, "notes": ["The hole leaves the supercell charged. The screening part includes a correction of +0.33 eV for its periodic images, with the electrons' permittivity of 4.3 to 6.2 that our DFT code gives in r²SCAN.", "Counted from the valence band's top, as the known error's measurements of such crystals are too, a shift tells as much of that top as of the atom's charge. Counted from the Fermi level, as most spectra are, the line would lie higher by up to that top's real distance from the conduction band. The top is r²SCAN's, whose error differs between kinds of state, so a small shift between two crystals with unlike tops may be the functional's.", "If the valence band's top is mainly of the p states of I, spin–orbit coupling would raise it, and the shift with it, by tenths of an eV.", "A positive shift is a higher binding energy than the reference's. The initial-state part is from the level's depth in the ground state, and the screening part is positive where the hole is screened less well than in the reference. Satellites, vibrations and surfaces are left out.", "The level's depth is from the crystal's own cell, and the screening part from two runs of the supercell with the same settings, with the hole and without. There the hole's atom is a species of its own, and the others may have softer PAW files.", "The reference was calculated at its measured structure.", "The remaining notes are on the crystal's structure and ground state.", "The gap in r²SCAN+rVV10 is typically 20 to 30% too narrow, by our tests.", "With spin–orbit coupling a gap in r²SCAN+rVV10 is usually too narrow, so it needn't be nearer the real one than the gap without."], "structure": {"cell": {"a": 7.287, "b": 12.346, "c": 7.468, "beta": 110.29}, "sites": [["Zr", "4g", 0, 0.1364, 0], ["S", "4i", 0.1215, 0, 0.2853], ["S", "4i", 0.2883, 0, 0.1116], ["I", "8j", 0.2401, 0.1991, 0.7542]], "relaxed_in": "r²SCAN+rVV10", "starting_structure": "a guess, made by putting other elements into a structure that a learned potential had relaxed, and scaling its cell"}, "values": {"binding_energy_from_the_valence_band_top_eV": 180.06, "binding_energy_shift_eV": 1.26, "initial_state_part_eV": 0.35, "screening_part_eV": 0.9, "counted_from": "the valence band's top", "reference_counted_from": "the Fermi level"}, "ground_state": {"method": "r²SCAN+rVV10", "program": "our DFT code", "energy_above_hull_meV_per_atom": 12, "magnetic_order": "none"}, "run_times": {"this_property": ["Our DFT code, r²SCAN DFPT permittivity and Born charges with their ground state (10 atoms, 63 k-points, further k-points of its own for the field's response): 29 s on 16 vCPUs (Intel Xeon).", "pydefect, image-charge correction: 2 s on 4 vCPUs (AMD EPYC).", "Its runs, timed or not, include those on its reference."]}}